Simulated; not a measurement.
{"formula": "Na2TlBr5", "space_group": "Cmcm", "property": "effective masses", "method": {"name": "r²SCAN+rVV10 without spin–orbit coupling or phonons, as the bare bands' conductivity masses, averaged over each edge's carriers at 300 K", "program": "The DFT code and BoltzTraP2 26.3.1", "known_error": "In our tests against HSE06 with spin–orbit coupling, r²SCAN's mean masses were 8% off for the electrons of 12 semiconductors and 13% off for the holes of nine, which were mostly too light."}, "notes": ["A carrier's mass is the harmonic mean over directions.", "The distance to the next band is the least at one k-point, among the states within 0.1 eV of the edge.", "Coordinates of k are in the reciprocal axes of the conventional cell."], "caution": "The crystal's structure or ground state is in some doubt; see the notes after the results.", "structure": {"cell": {"a": 5.824, "b": 13.673, "c": 13.403}, "sites": [["Na", "8f", 0, 0.1647, 0.0709], ["Tl", "4c", 0, 0.8088, 0.25], ["Br", "4c", 0, 0.2862, 0.25], ["Br", "8f", 0, 0.0525, 0.6103], ["Br", "8f", 0, 0.3266, 0.5979]], "relaxed_in": "r²SCAN+rVV10", "starting_structure": "a calculated one from the Alexandria database"}, "values": {"electron_mass_mₑ": 0.42, "electron_masses_by_direction_mₑ": {"along c": 0.23, "along a": 0.61, "along b": 0.85}, "electron_density_of_states_mass_mₑ": 0.46, "effective_density_of_conduction_states_at_300_K_per_cm3": 7.7e+18, "conduction_bottom_at": "Γ", "distance_to_the_next_conduction_band_eV": 0.6, "hole_mass_mₑ": 0.76, "hole_masses_by_direction_mₑ": {"along c": 0.26, "along b": 6.8, "along a": 39}, "hole_density_of_states_mass_mₑ": 3.1, "effective_density_of_valence_states_at_300_K_per_cm3": 1.3e+20, "valence_top_at": "zone-boundary point k = (0, 1, 0)", "distance_to_the_next_valence_band_eV": 0.36}, "ground_state": {"method": "r²SCAN+rVV10", "program": "dft", "energy_above_hull_meV_per_atom": 58, "magnetic_order": "none"}, "notes_on_the_results": {"notes": ["The remaining notes are on the crystal's structure and ground state.", "At its size, the gap in r²SCAN+rVV10 is typically 20 to 40% too narrow, by our tests, and can be under half the real one."]}, "run_times": {"this_property": ["r²SCAN+rVV10 single point with band energies, 6 runs (16 atoms, 16 k-points): from 7 s (bands at 30 k-points) to 38 s (bands at 320 k-points) on 16 vCPUs, summing to 2.4 min.", "BoltzTraP2, band interpolation and Boltzmann transport (16 atoms, 4 bands, 672 irreducible k-points): 11 s on 4 vCPUs (Intel Xeon).", "Together these used 39 vCPU-minutes."]}}